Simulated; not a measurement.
{"formula": "Fr4ZnAs2", "space_group": "R-3m", "property": "orbital make-up of the electronic states", "method": {"name": "r²SCAN+rVV10, with Löwdin's projections of the states", "program": "our DFT code", "known_error": "In our tests on 61 crystals, our DFT code and VASP agreed within 0.05 eV on a centre and 1 point on a share nine times in ten, but another choice of orbitals often changes a share by 10 to 60% of itself, and typically moves a centre by 0.1 eV, or by 0.3 for an early metal's d and 0.7 for a metal's p."}, "notes": ["Our DFT code projects the states on free atoms' orbitals, made orthogonal by Löwdin's method, and our own script averages over energy, so counts and shares are approximate.", "A shell's centre is the mean energy of the middle 80% of its filled states, over all its element's atoms, and its marks are the means around their 10% and 90% points. Its count includes its share of the bonds, so a formally empty shell has one too.", "In our tests against measurement (in arXiv:1505.05245 and arXiv:2007.11150), r²SCAN put the d states of Zn and Cd 1.6 to 3.2 eV too high.", "Energies are from the valence-band top, and states are counted down to −17 eV. A shell may have gaps between its marks, so its centre is a mean and needn't be a level. Weight in a distant band can pull a mark far out, and the centre too.", "The shares of the highest filled and the lowest empty state are means over any states that are degenerate with them. Those within 0.3 eV can differ, since a flatter band nearby can outweigh that state.", "The values leave out spin–orbit coupling.", "The remaining notes are on the crystal's structure and ground state.", "Nearly all the compounds of Fr from which the hull is built are copies of like elements' compounds, so a missing competing phase is likelier than usual."], "caution": "Some of these results are doubtful; see the notes after them.", "structure": {"cell": {"a": 6.3, "c": 28.289}, "sites": [["Fr", "6c", 0, 0, 0.2092], ["Fr", "6c", 0, 0, 0.3733], ["Zn", "3a", 0, 0, 0], ["As", "6c", 0, 0, 0.0808]], "relaxed_in": "r²SCAN+rVV10", "starting_structure": "a guess, made by putting other elements into another crystal's structure, with its cell estimated from like compounds, by learned potentials and a fit to DFT's volumes"}, "values": {"filled_shells": {"Zn 3d": {"electrons_per_atom": 10.0, "centre_eV": -6.79, "lower_mark_eV": -7.0, "upper_mark_eV": -6.6}, "As 4s": {"electrons_per_atom": 1.8, "centre_eV": -9.38, "lower_mark_eV": -10.3, "upper_mark_eV": -6.4}, "As 4p": {"electrons_per_atom": 4.7, "centre_eV": -0.89, "lower_mark_eV": -3.1, "upper_mark_eV": -0.2}}, "shares_within_0.3_eV_of_the_valence_band_top_percent": {"As 4p": 87, "Zn 3d": 1, "the rest": 11}, "shares_within_0.3_eV_of_the_conduction_band_bottom_percent": {"As 4s": 15, "As 4p": 6, "Zn 3d": 1, "the rest": 78}, "shares_of_the_highest_filled_state_percent": {"As 4p": 92, "Zn 3d": 1, "the rest": 7}, "shares_of_the_lowest_empty_state_percent": {"As 4s": 17, "As 4p": 1, "Zn 3d": 1, "the rest": 81}}, "ground_state": {"method": "r²SCAN+rVV10", "program": "our DFT code", "energy_above_hull_meV_per_atom": 0, "magnetic_order": "none"}, "notes_on_the_results": {"notes": ["The rest of the states lies in shells that aren't named, such as most elements' outer s, or in no orbital, as between the atoms. At the conduction-band bottom it is so large that the named shells are a poor description. Most metals' empty p shells aren't projected on, so their neighbours' counts and shares take in part of that weight.", "The remaining notes are on the crystal's structure and ground state.", "At its size, the gap in r²SCAN+rVV10 is typically 20 to 40% too narrow, by our tests, and can be under half the real one."]}, "run_times": {"this_property": ["Our DFT code, r²SCAN+rVV10 single point with density of states (7 atoms, 6×6×6 k-mesh, 11×11×11 k-mesh for the density of states): 68 s on 16 vCPUs (Intel Xeon)."]}}